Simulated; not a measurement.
{"material": "amorphous SiO₂/largely crystalline HfO₂ with an oxide layer of 50% Ce and 50% Ga", "family": "dipole layers between amorphous silica and largely crystalline hafnia", "design": {"dopant": "Ce", "codopant": "Ga", "share": 50}, "added_cations_1e14_per_cm2": {"Ce": 3.63, "Ga": 3.63}, "method": "Learned potentials made this structure. NEP89 quenched the two films, and PET-MAD relaxed them, and then, with every mass set to 25 u, melted the middle of the stack at 5000 K, held it at 3200 K for 4.5 ps, cooled it to 1400 K in 9 ps and then to 100 K, and relaxed it. r²SCAN at 500 eV (PAW, Γ point, dipole correction) then relaxed it for up to 12 steps, towards 0.12 eV/Å. Atoms tagged 0 stayed where the potentials put them, and those tagged 2 moved as one body. The undoped stacks' and crystalline oxides' values were calculated beforehand in the DFT code, with the same PAW files. A threshold shift is the vacuum step of a blank, which is the same stack with a layer of HfO₂, less this stack's.", "check_against_measurements": "This method missed its check: for six elements, differences between mean shifts were 0.32 V off, where 0.25 was allowed and predicting no change gives 0.44. That supports a large change's direction, and not its size. The other quantities are unchecked. No measured shift was compared for Ce. No measured shift was compared for Ga.", "limits": "There is no silicon channel, gate metal or fixed charge, and the layer was put at the interface by hand. The potentials have no explicit long-range electrostatics. PET-MAD's energies favour large dipoles more than r²SCAN's do, so it probably exaggerates differences between layers. The slab's free faces can set its gap. The melt's height is fixed by an assumed volume for each oxide, which the added thickness mostly repeats.", "note": "This is one small glass. Its step scatters from glass to glass by 0.6 to 1.2 V, depending on the layer, so only the mean of many is a prediction. A state's shares are as the DFT code divides it among the atoms, and another division would give other shares.", "zero_of_the_shifts": "The blank only adds HfO₂ to HfO₂, which should shift nothing, yet its vacuum step lies 0.26 ± 0.05 V from that of the stack with no layer, for an unknown cause. So the zero of these shifts is unsure by about that much, and those from the blank were mostly more negative than the measured ones. This layer's mean shift is negative from the blank and positive from the stack with no layer, so the calculation doesn't show which way it moves a threshold.", "threshold_shift_of_all_cells_V": {"mean": -0.253, "standard_error": 0.059, "cells": 126, "mean_from_the_stack_with_no_layer": 0.024}, "r2SCAN": {"vacuum_step_hafnia_less_silica_eV": -1.302, "slab_gap_eV": 1.175, "highest_filled_state_shares": {"O": 0.95, "Si": 0.0, "Hf": 0.05, "Ce": 0.0, "Ga": 0.0}, "lowest_empty_state_shares": {"O": 0.04, "Si": 0.0, "Hf": 0.0, "Ce": 0.96, "Ga": 0.0}, "threshold_shift_V": -0.05, "largest_force_left_eV_per_angstrom": 0.112, "dopants": {"Ce": {"effective_coordination_number": 4.45, "oxygen_bond_angstrom": 2.187, "share_of_its_oxygens_on_Si": 0.25, "share_of_its_oxygens_on_Hf": 0.62}, "Ga": {"effective_coordination_number": 4.42, "oxygen_bond_angstrom": 1.873, "share_of_its_oxygens_on_Si": 0.12, "share_of_its_oxygens_on_Hf": 0.76}}, "Si_O_Si_bridges": 44, "oxygens_on_one_Si": 8, "O_O_bonds": 0}, "structure_from_the_learned_potentials": {"cell_angstrom": [10.5, 10.5, 29.0], "elements": "O O O O Si O O Si O Si O Si O O O O O Si Si O O Si Si Si O Si O O O Si O O O Si Si O O O Si O Si O O Si O Si O O Si O O O O O Si O O O O O O Si O Si Si O O O Si O O Si O O Hf O O O O O Hf O Hf Hf O O O Hf Hf O Hf Hf O O Hf Hf O O O O O O O O O Hf O O Hf Hf O O O O O O O Hf O O O Hf Hf Hf O Hf Hf O O O Hf O O O Hf O O O Hf O Hf O Hf O Ce O O Ga Ce O O Ce O Ga Ce O Ga O O Ga O O O O O O", "tags": "1110101011001110101010100111111101010000011100000000000110011100111100011122121222121121222221111111221212212122121121211121112222122112211121221111111111111111111111", "positions_angstrom": [[3.624, 5.412, 11.835], [7.896, 7.898, 10.014], [9.544, 3.024, 11.787], [5.884, 2.443, 5.567], [0.399, 3.037, 10.911], [0.564, 1.267, 5.482], [8.655, 0.849, 12.81], [8.22, 1.629, 8.367], [9.017, 5.865, 8.889], [4.284, 5.09, 10.385], [4.979, 0.571, 7.332], [3.121, 4.092, 7.75], [9.389, 8.732, 11.989], [0.802, 9.002, 10.186], [9.773, 6.333, 11.268], [8.508, 2.124, 5.328], [8.114, 5.062, 15.256], [9.2, 8.319, 5.944], [1.613, 8.084, 9.094], [8.0, 7.351, 5.338], [5.57, 0.994, 9.861], [5.835, 0.018, 8.586], [8.586, 7.439, 11.452], [1.862, 1.843, 8.844], [3.276, 1.653, 5.698], [4.544, 7.712, 9.116], [8.348, 1.758, 9.987], [3.258, 4.915, 9.136], [0.346, 4.29, 9.939], [1.224, 3.215, 13.623], [6.901, 2.494, 12.126], [1.078, 6.594, 9.334], [7.012, 6.582, 7.615], [10.302, 5.773, 9.843], [3.934, 6.487, 6.237], [3.128, 8.283, 9.656], [9.583, 1.3, 7.564], [5.411, 6.386, 5.542], [4.66, 1.943, 6.517], [0.157, 7.94, 5.295], [6.974, 6.236, 6.014], [1.959, 8.5, 17.774], [3.168, 1.88, 9.77], [8.315, 1.995, 11.612], [1.915, 0.639, 7.753], [9.534, 1.0, 5.96], [1.792, 3.168, 7.882], [2.84, 7.321, 5.378], [8.152, 7.243, 8.576], [7.395, 0.229, 8.179], [2.162, 9.77, 5.492], [4.149, 7.168, 7.678], [7.429, 4.682, 5.696], [3.195, 5.057, 6.462], [1.643, 8.293, 5.875], [4.368, 1.594, 12.114], [5.118, 6.474, 10.012], [9.048, 9.944, 5.693], [7.467, 2.858, 7.609], [7.465, 6.853, 12.406], [5.03, 3.639, 10.479], [10.149, 0.57, 13.525], [4.41, 3.12, 7.606], [1.981, 0.748, 6.107], [4.559, 2.062, 10.574], [0.64, 1.795, 9.898], [5.559, 8.968, 8.949], [0.28, 6.992, 15.889], [7.337, 3.072, 6.001], [9.196, 7.953, 7.547], [1.437, 8.235, 7.472], [0.481, 9.07, 11.786], [7.602, 7.839, 15.133], [0.566, 3.366, 20.008], [2.255, 0.561, 23.277], [0.502, 6.96, 23.701], [5.642, 5.675, 14.406], [2.258, 9.808, 21.693], [7.448, 8.81, 20.084], [5.756, 9.815, 21.689], [9.254, 0.562, 23.275], [5.755, 7.288, 21.89], [9.209, 9.67, 19.442], [5.755, 0.565, 23.274], [9.125, 2.891, 18.281], [0.154, 0.389, 18.698], [5.755, 2.038, 21.884], [4.076, 1.955, 18.574], [7.506, 8.402, 22.173], [7.506, 4.519, 23.646], [5.754, 5.814, 23.278], [0.506, 3.147, 22.175], [4.006, 4.518, 23.65], [0.497, 8.598, 19.966], [10.08, 5.079, 15.798], [0.6, 2.292, 18.337], [4.114, 3.407, 20.064], [4.07, 5.919, 19.489], [5.765, 1.114, 19.36], [3.97, 4.742, 16.081], [0.505, 4.517, 23.646], [9.256, 7.283, 21.88], [2.496, 3.407, 18.144], [7.508, 6.962, 23.7], [3.944, 8.735, 20.022], [7.506, 3.152, 22.172], [2.255, 7.28, 21.887], [0.701, 3.385, 16.47], [4.004, 8.4, 22.177], [9.195, 4.666, 19.544], [7.505, 9.769, 23.648], [0.503, 9.767, 23.644], [7.892, 0.306, 18.246], [2.255, 2.03, 21.885], [2.356, 1.236, 19.317], [5.833, 5.852, 17.597], [4.003, 6.96, 23.705], [5.889, 4.825, 19.5], [9.256, 2.033, 21.886], [9.258, 8.428, 17.893], [6.297, 2.78, 15.112], [6.054, 4.498, 16.09], [4.004, 3.151, 22.175], [2.318, 4.846, 19.59], [2.994, 7.229, 15.174], [2.218, 9.745, 19.364], [2.254, 5.811, 23.278], [5.754, 4.566, 21.691], [4.004, 1.71, 23.701], [4.006, 9.769, 23.65], [1.297, 8.549, 14.882], [7.504, 1.712, 23.699], [9.252, 9.811, 21.69], [5.928, 8.601, 17.667], [5.698, 9.618, 19.428], [9.256, 4.56, 21.689], [0.505, 1.708, 23.704], [0.488, 5.9, 19.803], [0.394, 7.175, 18.174], [3.976, 10.309, 18.048], [9.255, 5.813, 23.272], [7.458, 3.303, 20.1], [0.506, 8.397, 22.172], [2.257, 4.559, 21.694], [3.435, 5.621, 13.912], [0.277, 1.974, 14.081], [5.645, 10.397, 15.344], [7.379, 2.076, 18.677], [5.789, 1.492, 13.675], [6.032, 3.306, 17.92], [1.332, 8.206, 12.894], [3.931, 6.982, 17.468], [9.661, 5.506, 17.716], [3.983, 0.053, 16.174], [7.533, 9.301, 16.418], [10.146, 9.928, 14.682], [2.64, 3.387, 16.207], [2.088, 5.95, 17.824], [2.56, 9.953, 15.277], [7.323, 6.365, 14.107], [2.709, 3.248, 14.312], [3.749, 1.896, 16.528], [7.589, 5.792, 19.684], [0.608, 0.117, 12.281], [0.654, 4.682, 14.074], [1.551, 3.164, 12.032]]}, "structure_after_r2SCAN": {"cell_angstrom": [10.5, 10.5, 29.0], "elements": "O O O O Si O O Si O Si O Si O O O O O Si Si O O Si Si Si O Si O O O Si O O O Si Si O O O Si O Si O O Si O Si O O Si O O O O O Si O O O O O O Si O Si Si O O O Si O O Si O O Hf O O O O O Hf O Hf Hf O O O Hf Hf O Hf Hf O O Hf Hf O O O O O O O O O Hf O O Hf Hf O O O O O O O Hf O O O Hf Hf Hf O Hf Hf O O O Hf O O O Hf O O O Hf O Hf O Hf O Ce O O Ga Ce O O Ce O Ga Ce O Ga O O Ga O O O O O O", "tags": "1110101011001110101010100111111101010000011100000000000110011100111100011122121222121121222221111111221212212122121121211121112222122112211121221111111111111111111111", "positions_angstrom": [[3.49, 5.552, 11.782], [7.933, 7.97, 9.98], [9.516, 3.157, 11.68], [5.884, 2.443, 5.567], [0.38, 3.119, 10.816], [0.564, 1.267, 5.482], [8.538, 1.05, 12.78], [8.22, 1.629, 8.367], [8.988, 5.868, 8.896], [4.216, 5.139, 10.379], [4.979, 0.571, 7.332], [3.121, 4.092, 7.75], [9.359, 8.782, 12.027], [0.809, 9.049, 10.246], [9.78, 6.395, 11.246], [8.508, 2.124, 5.328], [7.682, 5.508, 15.21], [9.2, 8.319, 5.944], [1.592, 8.143, 9.108], [8.0, 7.351, 5.338], [5.57, 1.028, 9.853], [5.835, 0.018, 8.586], [8.591, 7.498, 11.422], [1.862, 1.843, 8.844], [3.276, 1.653, 5.698], [4.526, 7.729, 9.11], [8.347, 1.774, 9.966], [3.219, 4.943, 9.119], [0.324, 4.33, 9.804], [0.857, 3.582, 13.5], [6.888, 2.765, 11.985], [1.061, 6.653, 9.341], [7.012, 6.582, 7.615], [10.291, 5.82, 9.821], [3.934, 6.487, 6.237], [3.118, 8.314, 9.653], [9.583, 1.3, 7.564], [5.411, 6.386, 5.542], [4.66, 1.943, 6.517], [0.157, 7.94, 5.295], [6.974, 6.236, 6.014], [1.433, 9.094, 17.329], [3.154, 1.869, 9.781], [8.278, 2.161, 11.532], [1.915, 0.639, 7.753], [9.534, 1.0, 5.96], [1.792, 3.168, 7.882], [2.84, 7.321, 5.378], [8.152, 7.243, 8.576], [7.395, 0.229, 8.179], [2.162, 9.77, 5.492], [4.149, 7.168, 7.678], [7.429, 4.682, 5.696], [3.195, 5.057, 6.462], [1.643, 8.293, 5.875], [4.386, 1.633, 12.11], [5.094, 6.494, 10.013], [9.048, 9.944, 5.693], [7.467, 2.858, 7.609], [7.405, 6.909, 12.291], [4.942, 3.687, 10.498], [10.048, 0.787, 13.489], [4.41, 3.12, 7.606], [1.981, 0.748, 6.107], [4.545, 2.093, 10.561], [0.636, 1.82, 9.893], [5.551, 8.979, 8.962], [0.052, 7.257, 15.733], [7.337, 3.072, 6.001], [9.196, 7.953, 7.547], [1.437, 8.235, 7.472], [0.447, 9.161, 11.844], [7.181, 8.391, 14.8], [0.228, 3.802, 19.823], [1.922, 1.014, 23.085], [0.17, 7.413, 23.509], [5.271, 6.157, 14.242], [1.926, 10.261, 21.501], [7.117, 9.278, 19.893], [5.423, 10.268, 21.497], [8.921, 1.015, 23.083], [5.422, 7.741, 21.698], [8.902, 10.095, 19.284], [5.422, 1.018, 23.082], [8.795, 3.302, 18.089], [-0.17, 0.817, 18.521], [5.422, 2.491, 21.692], [3.754, 2.423, 18.396], [7.173, 8.855, 21.981], [7.173, 4.972, 23.454], [5.422, 6.267, 23.086], [0.174, 3.6, 21.983], [3.674, 4.972, 23.458], [0.193, 9.014, 19.733], [9.692, 5.448, 15.62], [0.276, 2.733, 18.166], [3.79, 3.846, 19.878], [3.814, 6.352, 19.348], [5.44, 1.555, 19.16], [3.656, 5.252, 15.967], [0.172, 4.97, 23.454], [8.923, 7.736, 21.688], [2.164, 3.902, 17.989], [7.175, 7.415, 23.508], [3.568, 9.165, 19.776], [7.173, 3.605, 21.98], [1.922, 7.733, 21.695], [0.363, 3.86, 16.333], [3.671, 8.853, 21.985], [8.869, 5.093, 19.367], [7.173, 10.223, 23.456], [0.171, 10.22, 23.452], [7.583, 0.72, 18.058], [1.922, 2.484, 21.693], [2.023, 1.685, 19.11], [5.578, 6.267, 17.425], [3.67, 7.413, 23.513], [5.592, 5.249, 19.332], [8.924, 2.486, 21.694], [8.906, 8.838, 17.726], [5.895, 3.213, 14.852], [5.697, 4.879, 15.907], [3.672, 3.604, 21.983], [2.011, 5.33, 19.438], [2.889, 7.726, 15.208], [1.846, 10.205, 19.058], [1.922, 6.264, 23.086], [5.422, 5.019, 21.499], [3.672, 2.164, 23.509], [3.674, 10.222, 23.458], [1.176, 8.987, 15.052], [7.171, 2.165, 23.507], [8.92, 10.264, 21.498], [5.589, 8.991, 17.555], [5.347, 10.073, 19.283], [8.923, 5.013, 21.497], [0.172, 2.162, 23.512], [0.14, 6.323, 19.63], [0.046, 7.557, 17.974], [3.646, 10.756, 17.841], [8.922, 6.266, 23.08], [7.126, 3.723, 19.9], [0.173, 8.85, 21.98], [1.925, 5.012, 21.502], [3.127, 6.172, 13.759], [0.152, 2.203, 14.012], [5.49, 10.89, 15.359], [7.06, 2.498, 18.474], [5.91, 1.674, 13.544], [5.702, 3.715, 17.716], [1.297, 8.372, 13.016], [3.755, 7.433, 17.348], [9.292, 5.943, 17.552], [3.755, 0.599, 15.992], [7.253, 9.63, 16.341], [9.988, 10.217, 14.703], [2.316, 3.921, 16.088], [1.833, 6.527, 17.767], [2.426, 10.462, 15.01], [6.986, 6.781, 13.991], [2.273, 3.97, 14.233], [3.414, 2.409, 16.362], [7.271, 6.225, 19.537], [0.488, 0.24, 12.28], [-0.049, 4.882, 13.826], [1.447, 3.372, 11.991]]}, "run_times": ["melt and quench of 2 cells with the learned potential PET-MAD, 64 runs (166 atoms): 2,570 to 5,156 s each on 4 vCPUs (AMD EPYC, Intel Xeon).", "r²SCAN relaxation, 128 runs (166 atoms): 388 to 4,850 s each on 16 vCPUs (AMD EPYC, Intel Xeon).", "HSE06 single point, 4 runs (166 atoms): 879 to 1,239 s each on 16 vCPUs (AMD EPYC, Intel Xeon)."]}